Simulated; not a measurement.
{"title": "NH₃(g) + C₂H₅* → NH₂* + C₂H₆(g), at a surface Ga atom on GaN(11-20)", "sort": "exchange with a surface group", "process": "epitaxy on GaN from the vapour, or its doping, pretreatment or contamination", "equation": "NH₃(g) + C₂H₅* → NH₂* + C₂H₆(g)", "surface": "GaN(11-20): the unreconstructed a-plane. It is clean but for the reacting site. The site is two bonded surface atoms (Ga and N), of which the first bears C₂H₅ and the second H. The step takes place at the first of those two atoms. In the equation, * marks a group on the surface.", "molecules": ["ammonia"], "series": [{"series": "exchange with a surface group, as the reaction changes (crystal: GaN; face: (11-20); cover of the other sites: none; other atom's group: H; at a surface Ga atom)", "what_changes": "the reaction", "here": "NH₃(g) + C₂H₅* → NH₂* + C₂H₆(g)"}, {"series": "exchange with a surface group, as the face changes (reaction: NH₃(g) + C₂H₅* → NH₂* + C₂H₆(g); crystal: GaN; cover of the other sites: none; other atom's group: H; at a surface Ga atom)", "what_changes": "the face", "here": "(11-20)"}, {"series": "exchange with a surface group, as the crystal changes (reaction: NH₃(g) + C₂H₅* → NH₂* + C₂H₆(g); face: (11-20); cover of the other sites: none; other atom's group: H)", "what_changes": "the crystal", "here": "GaN, at a surface Ga atom"}], "method": {"slab": "The slab has 5 atomic layers, and was built at the bulk's r²SCAN+rVV10 lattice constants. Its lowest layer is held, as is the underside's ending of H. The top's reconstruction and cover were chosen, and weren't tested against others. For this record DFT relaxed all but the 32 held atoms of the slab's 104 (Ga₄₀C₂H₂₂N₄₀), in a periodic cell of 11.01 by 10.35 Å at 90° (1.14 nm²) that is 25 Å high.", "dft": "Plane-wave PAW DFT in our DFT code, with a cutoff of 510 eV (around which the plane waves fade out), a 2×2 mesh of k-points shifted from Γ by 0.5 and 0.5 of a step, Gaussian smearing of 0.02 eV and a dipole correction. Each gas is one molecule in a box, at the same cutoff. Structures were converged on r²SCAN+rVV10's own forces, to 0.03 eV/Å unless a doubt says otherwise, by our optimiser, in which a learned potential only chooses the next point. Each energy is then a single point with a search for lower electronic states, magnetic ones included. The values in HSE06-D3(BJ), rev-vdW-DF2, RPBE and ωB97M-V are such single points on r²SCAN+rVV10's structures, and not those methods' own minima or saddles. RPBE has no dispersion term, so can put a state that dispersion binds, as it does a large adsorbed molecule, far too high.", "search": "Paths were searched with the potential PET-MAD (PET-MAD-S 1.6, learned from r²SCAN without spin), with D3(BJ) added. From 3 choices of reacting atoms it relaxed 104 poses with the bonds half made, tried to climb from 10 of them to saddles, and drove the bonds from 10 other starts, and found 20 paths, repeats included. A first search, which drew the gas to the group's own site, gave a higher path. This one drew it to the bare atoms beside that site. 5 of the lowest paths were then tried in DFT. The record gives one that runs downhill from the gas if there is one, and otherwise the lowest, preferring those without side reactions. Each saddle has a negative curvature in DFT, and was followed down on both sides. A lower path, or another reaction altogether, may exist. Any barrier between the gas and the path's start wasn't searched for in DFT.", "zero_point_terms": "They are harmonic, from the vibrations of 20 atoms at and around the reacting bonds, with all the others held. Each is for r²SCAN+rVV10's own states, and needn't suit a method whose value is between others.", "warnings": "The optimiser's points go through the program's interface for dynamics, which can warn of a trajectory's energy whenever the search jumps to an unrelated structure. A real change of electronic state at a given structure shows against its single point, and is then listed as a doubt."}, "known_errors": ["This sort of step hasn't been checked against measurements. Where 17 of our saddles' energies from the gas were set against experiments, mostly for small molecules on silicon and metals, r²SCAN+rVV10 was off by 0.38 eV on average (70% of their mean size), and too low in 16. On the same structures the error was 0.30 eV (55%) in rev-vdW-DF2, 0.28 eV (51%) in RPBE.", "In 94 random steps of this kind, a second search with two to four times the tries found a path more than 0.1 eV lower, or one with no barrier, in 6, where barriers averaged 1.0 eV. Six slower ones hadn't ended, and neither search can find a mechanism that wasn't among its routes.", "On our structures, mostly of non-metals, VASP's single points repeated 133 of r²SCAN+rVV10's barriers to 0.008 eV on average (1% of their mean size), and 159 reaction energies to 0.012 eV (1%). A finer k-mesh moved such values by under 0.01 eV on average (under 1%), and by 0.17 eV at most.", "Energies are electronic ones, extrapolated to no smearing, with no zero-point, thermal or entropy terms and no spin–orbit coupling. They hold for this slab and coverage, and the slab's size wasn't varied for this case."], "doubts": ["Some of these results are doubtful; see the notes after them."], "reacting_bonds": {"site_and_mechanism": "the molecule's H atom bonds to the surface group's C atom, and the rest of the molecule stays on the surface", "bonds_to_form": ["H106–C98"], "bonds_to_break": ["N105–H106", "Ga10–C98"], "pairs_that_the_search_drew_together": ["N105–Ga6"]}, "outcome": "One saddle was found on the path. The path's largest rise is from the adsorbed complex to the products apart.", "values": [{"quantity": "barrier", "definition": "The energy of the saddle less that of the adsorbed complex. The path itself starts 0.14 eV above the latter, and no barrier between those two was calculated.", "eV": {"r²SCAN+rVV10": 1.96, "HSE06-D3(BJ)": 2.04, "rev-vdW-DF2": 1.91, "RPBE": 1.95, "ωB97M-V": 2.18}, "agreement": "The slab's 4 methods with dispersion span 0.27 eV, or 14% of r²SCAN+rVV10's value.", "zero_point_term_to_add_eV": {"r²SCAN+rVV10": -0.17}}, {"quantity": "saddle's energy from the gas", "definition": "The energy of the saddle less that of the reactants apart. It's negative where the saddle lies below the gas's level.", "eV": {"r²SCAN+rVV10": 0.04, "HSE06-D3(BJ)": 0.13, "rev-vdW-DF2": 0.16, "RPBE": 0.73, "ωB97M-V": 0.3}, "agreement": "The slab's 4 methods with dispersion agree on the sign, and span 0.26 eV. RPBE, without dispersion, has the same sign as r²SCAN+rVV10.", "zero_point_term_to_add_eV": {"r²SCAN+rVV10": -0.04}}, {"quantity": "reverse barrier", "definition": "The energy of the saddle less that of the path's end.", "eV": {"r²SCAN+rVV10": 0.26, "HSE06-D3(BJ)": 0.26, "rev-vdW-DF2": 0.24, "RPBE": 0.38, "ωB97M-V": 0.44}, "agreement": "The slab's 4 methods with dispersion span 0.20 eV, or 77% of r²SCAN+rVV10's value.", "zero_point_term_to_add_eV": {"r²SCAN+rVV10": -0.1}}, {"quantity": "largest rise", "definition": "Each method's own largest rise from one state to a later one, between the reactants and the products, among the states that it calculated. In r²SCAN+rVV10 it's from the adsorbed complex to the products apart.", "eV": {"r²SCAN+rVV10": 2.15, "HSE06-D3(BJ)": 2.25, "rev-vdW-DF2": 1.97, "RPBE": 1.95, "ωB97M-V": 2.2}, "agreement": "The slab's 4 methods with dispersion span 0.28 eV, or 13% of r²SCAN+rVV10's value.", "zero_point_term_to_add_eV": {"r²SCAN+rVV10": -0.11}}, {"quantity": "adsorption energy", "definition": "The energy of the adsorbed complex less that of the reactants apart. It's negative where the gas binds, before it reacts. Only places near the reacting sites were searched.", "eV": {"r²SCAN+rVV10": -1.92, "HSE06-D3(BJ)": -1.91, "rev-vdW-DF2": -1.75, "RPBE": -1.22, "ωB97M-V": -1.89}, "agreement": "The slab's 4 methods with dispersion agree on the sign, and span 0.17 eV, or 9% of r²SCAN+rVV10's value. RPBE, without dispersion, has the same sign as r²SCAN+rVV10.", "zero_point_term_to_add_eV": {"r²SCAN+rVV10": 0.13}}, {"quantity": "reaction energy", "definition": "The energy of the products apart less that of the reactants apart. It's negative where the step releases energy. The surface after was relaxed from this path's end, and may not be in its lowest form.", "eV": {"r²SCAN+rVV10": 0.23, "HSE06-D3(BJ)": 0.34, "rev-vdW-DF2": 0.22, "RPBE": 0.09, "ωB97M-V": 0.31}, "agreement": "The slab's 4 methods with dispersion agree on the sign, and span 0.12 eV, or 52% of r²SCAN+rVV10's value. RPBE, without dispersion, has the same sign as r²SCAN+rVV10.", "zero_point_term_to_add_eV": {"r²SCAN+rVV10": 0.02}}, {"quantity": "reaction energy to the lowest product found", "definition": "The same equation's energy, to the lowest product of a separate search over sites and conformers, which a learned potential proposed and DFT relaxed. This case's series take this value. In it Ga5 is bonded to N105, N4, N7 and N19; Ga10 is bonded to N12, N24 and N7; N105 is bonded to H108, H107 and Ga5.", "eV": {"r²SCAN+rVV10": -0.6, "HSE06-D3(BJ)": -0.54, "rev-vdW-DF2": -0.55, "RPBE": -0.69, "ωB97M-V": -0.55}, "agreement": "The slab's 4 methods with dispersion agree on the sign, and span 0.06 eV, or 10% of r²SCAN+rVV10's value. RPBE, without dispersion, has the same sign as r²SCAN+rVV10."}, {"quantity": "reaction energy before anything leaves", "definition": "The energy of the path's end less that of the reactants apart.", "eV": {"r²SCAN+rVV10": -0.21, "HSE06-D3(BJ)": -0.13, "rev-vdW-DF2": -0.08, "RPBE": 0.35, "ωB97M-V": -0.14}, "agreement": "The slab's 4 methods with dispersion agree on the sign, and span 0.13 eV, or 62% of r²SCAN+rVV10's value. RPBE, without dispersion, has the opposite sign to r²SCAN+rVV10.", "zero_point_term_to_add_eV": {"r²SCAN+rVV10": 0.05}}, {"quantity": "desorption energy of what leaves", "definition": "The energy of the products apart less that of the path's end. It includes the surface's relaxation afterwards, and no barrier to it was searched for.", "eV": {"r²SCAN+rVV10": 0.44, "HSE06-D3(BJ)": 0.47, "rev-vdW-DF2": 0.3, "RPBE": -0.26, "ωB97M-V": 0.45}, "agreement": "The slab's 4 methods with dispersion agree on the sign, and span 0.17 eV, or 39% of r²SCAN+rVV10's value. RPBE, without dispersion, has the opposite sign to r²SCAN+rVV10.", "zero_point_term_to_add_eV": {"r²SCAN+rVV10": -0.04}}], "rate_constants": {"about": "log₁₀ of rates in s⁻¹ over one saddle at one site, by harmonic transition-state theory. Each takes its method's energies, and r²SCAN+rVV10's quantum vibrations of the atoms that the zero-point terms cover, with those under 50 cm⁻¹ raised to that. The spread is that of the methods with dispersion. It isn't the whole error, since tunnelling, other paths, anharmonic motion and the other atoms' entropy are left out. None is given where a barrier is too low for the theory, or from a molecule that the method binds by under 3kT. They haven't been checked against measurements, and aren't rates of growth or etching.", "tables": [{"of": "From the gas over the saddle. It's for a free site and an ideal gas at 1 Torr, and holds while adsorbed molecules mostly desorb again. None is given where they would mostly fill the site. The products lie above this saddle, so the whole step can be far slower.", "rates": [{"celsius": 700, "log10_per_second": {"r²SCAN+rVV10": 2.2, "HSE06-D3(BJ)": 1.8, "rev-vdW-DF2": 1.6, "RPBE": -1.3, "ωB97M-V": 0.9}, "spread_in_decades": 1.3}, {"celsius": 900, "log10_per_second": {"r²SCAN+rVV10": 2.3, "HSE06-D3(BJ)": 2.0, "rev-vdW-DF2": 1.8, "RPBE": -0.6, "ωB97M-V": 1.2}, "spread_in_decades": 1.1}, {"celsius": 1100, "log10_per_second": {"r²SCAN+rVV10": 2.4, "HSE06-D3(BJ)": 2.1, "rev-vdW-DF2": 2.0, "RPBE": -0.1, "ωB97M-V": 1.5}, "spread_in_decades": 0.9}]}, {"of": "From the adsorbed complex over the saddle. The molecule can desorb instead, so this doesn't rank gases by how readily they react. The products lie above this saddle, so the whole step can be far slower.", "rates": [{"celsius": 700, "log10_per_second": {"r²SCAN+rVV10": 3.9, "HSE06-D3(BJ)": 3.5, "rev-vdW-DF2": 4.1, "RPBE": 3.9, "ωB97M-V": 2.7}, "spread_in_decades": 1.4}, {"celsius": 900, "log10_per_second": {"r²SCAN+rVV10": 5.5, "HSE06-D3(BJ)": 5.2, "rev-vdW-DF2": 5.7, "RPBE": 5.5, "ωB97M-V": 4.5}, "spread_in_decades": 1.2}, {"celsius": 1100, "log10_per_second": {"r²SCAN+rVV10": 6.7, "HSE06-D3(BJ)": 6.4, "rev-vdW-DF2": 6.9, "RPBE": 6.7, "ωB97M-V": 5.8}, "spread_in_decades": 1.1}]}, {"of": "Backwards from the path's end over the saddle. The molecule can desorb instead, so this doesn't rank gases by how readily they react.", "rates": [{"celsius": 700, "log10_per_second": {"r²SCAN+rVV10": 11.1, "HSE06-D3(BJ)": 11.1, "rev-vdW-DF2": 11.2, "RPBE": null, "ωB97M-V": 10.1}, "spread_in_decades": 1.1}, {"celsius": 900, "log10_per_second": {"r²SCAN+rVV10": 11.3, "HSE06-D3(BJ)": 11.3, "rev-vdW-DF2": null, "RPBE": null, "ωB97M-V": 10.5}}, {"celsius": 1100, "log10_per_second": {"r²SCAN+rVV10": 11.4, "HSE06-D3(BJ)": 11.4, "rev-vdW-DF2": null, "RPBE": null, "ωB97M-V": 10.7}}]}]}, "states": {"about": "All of these are r²SCAN+rVV10's, unless a key names another method. An atom's number is its place in the cell, and a bonded neighbour is any atom within about 1.3 times the sum of the covalent radii, which at a saddle can be a mere contact. Energies count from the surface before the step, with any arriving gas far away. An imaginary wavenumber is from DFT's curvature along a direction that the optimiser's model gave, so its size is a lower limit. Stiff vibrations are the harmonic ones above 1300 cm⁻¹, of the atoms around the reacting bonds alone. A slab's gap and edges are those of the whole thin slab at its k-points, surface states and underside included, so they aren't the material's own. Those points omit Γ, so they can overstate even the slab's gap, and serve only to compare states. Where a molecule has no bound empty level, its LUMO is a state of its box. The dipole is the whole cell's, and is positive where its positive end is on top.", "in_order": [{"state": "the surface before the step", "is": "a minimum", "lengths_Å": {"Ga10–C98": 1.97}, "bonded_neighbours_Å": {"Ga6": "N8 1.83, N3 1.85, N20 1.92", "Ga10": "N12 1.89, N24 2.01, N7 2.07, C98 1.97", "C98": "H104 1.09, H103 1.10, C99 1.53, Ga10 1.97"}, "bader_charges_e": {"Ga6": 1.56, "Ga10": 1.54, "C98": -0.33}, "gap_eV": {"r²SCAN+rVV10": 2.63, "HSE06-D3(BJ)": 3.48}, "band_edges_from_the_vacuum_eV": {"r²SCAN+rVV10": {"highest_filled": -5.61, "lowest_empty": -2.98}, "HSE06-D3(BJ)": {"highest_filled": -6.08, "lowest_empty": -2.6}}, "dipole_e_Å": 0.12}, {"state": "the arriving gas", "is": "a molecule of NH₃", "lengths_Å": {"N105–H106": 1.01}, "stiff_vibrations_per_cm": [1670, 1671, 3473, 3592, 3595], "bonded_neighbours_Å": {"N105": "H106 1.01, H107 1.01, H108 1.01", "H106": "N105 1.01"}, "bader_charges_e": {"N105": -1.05, "H106": 0.35}, "homo_lumo_gap_eV": {"r²SCAN+rVV10": 6.23, "HSE06-D3(BJ)": 6.76}}, {"state": "the adsorbed complex", "is": "a minimum off the path, the lowest that was found with the gas whole, which may lie at another site", "energy_eV": -1.92, "lengths_Å": {"N105–H106": 1.01, "N105–Ga5": 2.02, "H107–Ga5": 2.44}, "bonded_neighbours_Å": {"Ga5": "N4 1.87, N7 1.92, N19 1.95, N105 2.02", "N105": "H106 1.01, H107 1.04, H108 1.04, Ga5 2.02", "H106": "N105 1.01", "H107": "N105 1.04"}, "bader_charges_e": {"Ga5": 1.69, "N105": -1.23, "H106": 0.4, "H107": 0.46, "sum over the atoms from the gas": 0.1}, "gap_eV": {"r²SCAN+rVV10": 2.65, "HSE06-D3(BJ)": 3.5}, "dipole_e_Å": 0.49, "other_bonds_since_the_reactants": "Ga5–N105 formed"}, {"state": "the path's start", "is": "a minimum", "energy_eV": -1.78, "lengths_Å": {"H106–C98": 2.97, "N105–H106": 1.03, "Ga10–C98": 1.98, "N105–Ga6": 2.02}}, {"state": "the saddle", "is": "a saddle", "energy_eV": 0.04, "lengths_Å": {"H106–C98": 1.26, "N105–H106": 1.56, "Ga10–C98": 2.17, "N105–Ga6": 1.93}, "angles_deg": {"N105–H106–C98": 164, "Ga10–C98–H106": 136}, "imaginary_wavenumber_per_cm": 659, "bonded_neighbours_Å": {"Ga6": "N8 1.89, N3 1.92, N105 1.93, N20 2.02", "Ga10": "N12 1.86, N24 1.94, N7 2.00, C98 2.17", "C98": "H104 1.10, H103 1.11, H106 1.26, C99 1.52, Ga10 2.17", "N105": "H108 1.02, H107 1.02, Ga6 1.93", "H106": "C98 1.26"}, "bader_charges_e": {"Ga6": 1.69, "Ga10": 1.62, "C98": -0.53, "N105": -1.22, "H106": 0.35}, "gap_eV": {"r²SCAN+rVV10": 2.56, "HSE06-D3(BJ)": 3.41}, "dipole_e_Å": 0.44}, {"state": "the path's end", "is": "a minimum", "energy_eV": -0.21, "lengths_Å": {"H106–C98": 1.09, "N105–H106": 2.52, "Ga10–C98": 2.55, "N105–Ga6": 1.88}, "bonded_neighbours_Å": {"Ga6": "N105 1.88, N8 1.90, N3 1.94, N20 2.06", "Ga10": "N12 1.83, N24 1.88, N7 1.95", "C98": "H106 1.09, H104 1.09, H103 1.11, C99 1.52", "N105": "H107 1.02, H108 1.02, Ga6 1.88", "H106": "C98 1.09"}, "bader_charges_e": {"Ga6": 1.69, "Ga10": 1.64, "C98": -0.06, "N105": -1.26, "H106": 0.09}, "gap_eV": {"r²SCAN+rVV10": 2.16, "HSE06-D3(BJ)": 3.09}, "dipole_e_Å": 0.35}, {"state": "the surface after the step", "is": "a minimum", "lengths_Å": {"N105–Ga6": 1.86}, "stiff_vibrations_per_cm": [1540, 3478, 3502, 3598], "bonded_neighbours_Å": {"Ga6": "N105 1.86, N8 1.91, N3 1.94, N20 2.07", "Ga10": "N12 1.81, N24 1.87, N7 1.93", "N105": "H108 1.01, H107 1.01, Ga6 1.86"}, "bader_charges_e": {"Ga6": 1.7, "Ga10": 1.58, "N105": -1.28}, "gap_eV": {"r²SCAN+rVV10": 1.94, "HSE06-D3(BJ)": 2.86}, "band_edges_from_the_vacuum_eV": {"r²SCAN+rVV10": {"highest_filled": -4.98, "lowest_empty": -3.04}, "HSE06-D3(BJ)": {"highest_filled": -5.53, "lowest_empty": -2.67}}, "dipole_e_Å": 0.18}, {"state": "the leaving gas", "is": "a molecule of C₂H₆", "lengths_Å": {"H106–C98": 1.09}, "bonded_neighbours_Å": {"C98": "H104 1.09, H103 1.09, H106 1.09, C99 1.52", "H106": "C98 1.09"}, "bader_charges_e": {"C98": 0.06, "H106": -0.02}, "homo_lumo_gap_eV": {"r²SCAN+rVV10": 8.37, "HSE06-D3(BJ)": 8.78}}]}, "structures": {"about": "Positions in Å of the reacting groups and the atoms that hold them, with the vacuum along +z. The slab is periodic in its plane, so two bonded atoms may be printed a cell apart. The minima and saddles are r²SCAN+rVV10's.", "the path's start": "N3 11.93 1.97 13.65; Ga6 10.17 2.69 13.63; N7 4.60 4.54 13.62; N8 10.07 4.55 13.65; Ga10 6.52 5.26 13.82; N12 6.42 7.14 13.63; N20 9.18 1.97 12.07; N24 7.30 4.56 12.12; C98 7.13 4.68 15.61; C99 6.49 5.56 16.69; H100 5.40 5.48 16.69; H101 6.83 5.30 17.69; H102 6.73 6.62 16.52; H103 6.86 3.63 15.77; H104 8.22 4.75 15.64; N105 9.08 1.84 15.11; H106 8.09 1.96 14.88; H107 9.26 2.19 16.04; H108 9.31 0.83 15.05", "the saddle": "N3 11.93 1.99 13.65; Ga6 10.14 2.67 13.76; N7 4.60 4.53 13.62; N8 10.08 4.56 13.62; Ga10 6.47 5.27 13.67; N12 6.43 7.13 13.67; N20 9.18 1.98 12.11; N24 7.31 4.55 12.08; C98 7.42 4.35 15.39; C99 6.72 4.84 16.64; H100 5.86 4.20 16.89; H101 7.39 4.81 17.50; H102 6.35 5.87 16.56; H103 6.94 3.55 14.79; H104 8.27 4.92 14.98; N105 9.24 2.24 15.41; H106 8.21 3.40 15.59; H107 9.92 2.20 16.15; H108 8.80 1.32 15.38", "the path's end": "N3 11.94 1.99 13.64; Ga6 10.12 2.64 13.82; N7 4.59 4.53 13.61; N8 10.06 4.54 13.66; Ga10 6.37 5.32 13.51; N12 6.42 7.14 13.66; N20 9.19 1.98 12.11; N24 7.32 4.54 12.08; C98 7.30 4.64 15.79; C99 6.15 5.03 16.71; H100 5.55 4.17 16.98; H101 6.54 5.47 17.63; H102 5.50 5.79 16.26; H103 6.98 3.97 14.96; H104 7.88 5.50 15.43; N105 9.25 1.96 15.35; H106 8.02 3.96 16.25; H107 9.78 2.24 16.18; H108 9.31 0.95 15.32"}, "notes_on_the_results": {"doubts": ["In the adsorbed complex, from which the barrier counts, the gas is bonded to Ga5 and not to the reacting site. It binds there by 1.92 eV in r²SCAN+rVV10, so much of that value may be its release, and not the reaction's own barrier.", "This path's product lies 0.8 eV above the lowest that was found in r²SCAN+rVV10, so the rise to it is this path's alone, and the step's may be far lower.", "In its lowest product the fragment is on a neighbouring Ga atom, and the group's own site is bare, so the reaction energy includes any difference between those sites."]}, "run_times": ["relaxations with the learned potential PET-MAD and D3(BJ) (104 atoms): 71 s on 8 vCPUs (AMD EPYC).", "search for the step's paths with the learned potential PET-MAD and D3(BJ), 2 runs (108 atoms): 854 to 1,157 s each on 16 vCPUs (AMD EPYC, Intel Xeon).", "r²SCAN+rVV10 relaxation in our DFT code, with the learned potential PET-MAD choosing the steps, 12 runs (100 to 108 atoms): 47 to 208 s each on 16 vCPUs (AMD EPYC, Intel Xeon).", "r²SCAN+rVV10 single point in our DFT code, with a search for lower electronic states, 18 runs (100 to 108 atoms): 81 to 240 s each on 16 vCPUs (AMD EPYC, Intel Xeon).", "r²SCAN+rVV10 relaxation of a molecule in our DFT code, with the learned potential PET-MAD choosing the steps, 3 runs (4 to 8 atoms): 12 to 22 s each on 8 vCPUs (AMD EPYC, Intel Xeon).", "r²SCAN+rVV10 single point of a molecule in our DFT code, with a search for lower electronic states, 3 runs (4 to 8 atoms): 13 to 16 s each on 8 vCPUs (AMD EPYC).", "r²SCAN+rVV10 search for saddles and their ends in our DFT code, with the learned potential PET-MAD choosing the steps, 2 runs (108 atoms): 626 to 2,392 s each on 16 vCPUs (Intel Xeon).", "rev-vdW-DF2 single point of a molecule in our DFT code, with a search for lower electronic states, 3 runs (4 to 8 atoms): 10 to 25 s each on 8 vCPUs (AMD EPYC, Intel Xeon).", "RPBE single point of a molecule in our DFT code, with a search for lower electronic states, 3 runs (4 to 8 atoms): 6 to 44 s each on 8 vCPUs (AMD EPYC, Intel Xeon).", "HSE06-D3(BJ) single point of a molecule in our DFT code, with a search for lower electronic states, 3 runs (4 to 8 atoms): 11 to 21 s each on 8 vCPUs (AMD EPYC, AMD EPYC 9755).", "ωB97M-V single point of a molecule in our DFT code, with a search for lower electronic states, 3 runs (4 to 8 atoms): 32 to 113 s each on 8 vCPUs (AMD EPYC, Intel Xeon).", "rev-vdW-DF2 single point in our DFT code, with a search for lower electronic states, 2 runs (100 to 104 atoms): 56 to 138 s each on 16 vCPUs (AMD EPYC, Intel Xeon).", "RPBE single point in our DFT code, with a search for lower electronic states, 2 runs (100 to 104 atoms): 51 to 95 s each on 16 vCPUs (AMD EPYC, Intel Xeon).", "HSE06-D3(BJ) single point in our DFT code, with a search for lower electronic states (104 atoms): 27 s on one H200.", "ωB97M-V single point in our DFT code, with a search for lower electronic states (104 atoms): 49 s on one H200.", "rev-vdW-DF2 single points on 4 structures in our DFT code, with a search for lower electronic states, 2 runs (108 atoms): 417 to 715 s each on 16 vCPUs (Intel Xeon).", "RPBE single points on 4 structures in our DFT code, with a search for lower electronic states, 2 runs (108 atoms): 374 to 651 s each on 16 vCPUs (Intel Xeon).", "HSE06-D3(BJ) single points on 4 structures in our DFT code, with a search for lower electronic states, 2 runs (108 atoms): 89 to 93 s each on one H100.", "ωB97M-V single points on 4 structures in our DFT code, with a search for lower electronic states, 2 runs (108 atoms): 200 s each on one H100.", "r²SCAN+rVV10 force constants by finite differences in our DFT code, 10 runs (100 to 108 atoms): 649 to 5,721 s each on 16 vCPUs (AMD EPYC, AMD EPYC 9755, Intel Xeon, Intel Xeon 6975P-C).", "r²SCAN+rVV10 force constants by finite differences in our DFT code, 3 runs (4 to 8 atoms): 40 to 266 s each on 8 vCPUs (AMD EPYC, AMD EPYC 9755, Intel Xeon).", "search for the lowest product with the learned potential PET-MAD and D3(BJ) (108 atoms): 182 s on 16 vCPUs (Intel Xeon).", "HSE06-D3(BJ) single point in our DFT code, with a search for lower electronic states (100 atoms): 554 s on 16 vCPUs (AMD EPYC).", "ωB97M-V single point in our DFT code, with a search for lower electronic states (100 atoms): 1,723 s on 16 vCPUs (AMD EPYC)."]}